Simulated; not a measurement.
{"formula": "C11H14N2O6S", "space_group": "P2_1", "property": "band gap", "method": {"name": "HSE06, without phonons or spin–orbit coupling, but for the values that name the coupling", "program": "dft", "known_error": "In our tests on crystals of molecules or rare-gas atoms, HSE06's gap was 2 to 4.6 eV narrower than our G₀W₀'s and 3.8 narrower than one measured band gap, though 0.3 above one edge of absorption."}, "notes": ["Coordinates of k are in the reciprocal axes of the conventional cell."], "values": {"band_gap_eV": 4.74, "gap_type": "direct", "valence_top_at": "zone-boundary point k = (0.5, 0, 0)", "conduction_bottom_at": "zone-boundary point k = (0.5, 0, 0)", "least_direct_gap_eV": 4.74, "band_gap_with_spin_orbit_eV": 4.74}, "structure": {"cell": {"a": 7.04, "b": 8.991, "c": 10.821, "beta": 107.37}, "sites": [["C", "2a", 0.004, 0, 0.4471], ["C", "2a", 0.0227, 0.6102, 0.9247], ["C", "2a", 0.0543, 0.391, 0.6488], ["C", "2a", 0.0791, 0.7809, 0.3403], ["C", "2a", 0.1814, 0.4888, 0.9524], ["C", "2a", 0.1943, 0.9973, 0.5318], ["C", "2a", 0.2713, 0.7787, 0.4243], ["C", "2a", 0.3028, 0.4925, 0.097], ["C", "2a", 0.3299, 0.888, 0.5202], ["C", "2a", 0.3478, 0.2829, 0.3994], ["C", "2a", 0.468, 0.3797, 0.1193], ["H", "2a", 0.0316, 0.6955, 0.2668], ["H", "2a", 0.1009, 0.5845, 0.5441], ["H", "2a", 0.1056, 0.3813, 0.9324], ["H", "2a", 0.2347, 0.1555, 0.0584], ["H", "2a", 0.2052, 0.462, 0.1544], ["H", "2a", 0.2113, 0.3085, 0.3235], ["H", "2a", 0.2422, 0.0792, 0.6083], ["H", "2a", 0.2356, 0.8573, 0.8511], ["H", "2a", 0.3203, 0.2839, 0.4933], ["H", "2a", 0.3217, 0.0405, 0.8487], ["H", "2a", 0.3637, 0.6035, 0.1241], ["H", "2a", 0.373, 0.6925, 0.4144], ["H", "2a", 0.3835, 0.6034, 0.8698], ["H", "2a", 0.4032, 0.1745, 0.3803], ["O", "2a", 0.0351, 0.7249, 0.8676], ["O", "2a", 0.1242, 0.0783, 0.0284], ["O", "2a", 0.3344, 0.2433, 0.805], ["O", "2a", 0.4299, 0.4547, 0.687], ["O", "2a", 0.4304, 0.2433, 0.1089], ["O", "2a", 0.4867, 0.3976, 0.3948], ["N", "2a", 0.3094, 0.5049, 0.8712], ["N", "2a", 0.3484, 0.9299, 0.8556], ["S", "2a", 0.2988, 0.3927, 0.7531]], "relaxed_in": "r²SCAN+rVV10", "starting_structure": "a measured one from the Crystallography Open Database"}, "ground_state": {"method": "r²SCAN+rVV10", "program": "dft", "energy_above_hull_meV_per_atom": 210, "band_gap_eV": 3.9, "magnetic_order": "none"}, "notes_on_the_results": {"notes": ["The valence bands are as high at the zone-boundary point k = (0.5, 0, −0.5), to within 0.01 eV.", "Spin–orbit coupling doesn't change the gap in r²SCAN on this structure, and so is taken not to change HSE06's."]}, "run_times": {"this_property": ["HSE06 single point with band energies (68 atoms, 12 k-points, bands at 6 k-points): 32 s on 32 vCPUs (AMD EPYC).", "r²SCAN single point, 2 runs (68 atoms): 10 s (16 k-points) and 28 s (72 k-points) on 16 vCPUs (AMD EPYC).", "r²SCAN single point with band energies, 3 runs (68 atoms, 16 k-points): from 21 s (bands at 36 k-points) to 50 s (bands at 69 k-points) on 16 vCPUs (AMD EPYC), summing to 1.7 min.", "r²SCAN+SOC single point with band energies (68 atoms, 16 k-points, with a search for the band edges over many further k-points): 8.8 min on 16 vCPUs (Intel Xeon).", "Together these used 3.2 vCPU-hours.", "Of these, the runs added for a study of the band edges with spin–orbit coupling (methods run: r²SCAN, r²SCAN+SOC) used 3.0 vCPU-hours.", "A calculation may also rest on runs that weren't added for it."]}}